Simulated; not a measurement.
{"material": "amorphous Ta₀.₉La₀.₁O₂.₄ on monolayer MoS₂", "family": "amorphous insulators on monolayer channels", "design": {"channel": "MoS2", "host": "Ta", "guest": "La", "share": 0.1, "nitrogen": 0}, "what": "one periodic stack of amorphous Ta₀.₉La₀.₁O₂.₄ and monolayer MoS₂, with two interfaces", "formula": "La3Mo12Ta27H8O76S24", "method": "A stack is periodic, with one perfect trigonal prismatic sheet of 12 formula units between the two faces of a film of the insulator. The film was melted and quenched alone by the learned potential PET-MAD, with every mass set to 25 u, and four hydrogens on each face, which extra anions balance (two H₂O in an oxide). Restraints kept it within 21 Å, the anions apart, and each hydrogen on an anion near its face. That potential, with D3's dispersion, laid the sheet on the film and set the stack's height. Then r²SCAN+rVV10 relaxed its atoms for up to about eight steps at Γ, and r²SCAN at one other k-point lined up the sheet and the film's middle by the potentials at their atoms. The insulator's edges are medians over 6 cells of the glass alone, which PET-MAD quenched and r²SCAN relaxed. They are from PBE0 with 1/ε∞ of exact exchange, in one snapshot of PET-MAD's zero-point and 300 K vibrations. The sheet is cut from the 2H crystal, as r²SCAN+rVV10 relaxes that. Its edges are the free sheet's in HSE06, each moved as spin–orbit coupling moves r²SCAN's. The code is our DFT code, but for the crystal, the spin–orbit shifts and the glass's ε∞, which are VASP's.", "check_against_measurements": {"summary": "This method failed its check, against 20 barriers for holes by photoemission on MoS₂ and WS₂ of one or more layers. A change of insulator was 1.31 eV off (root mean square), where 0.5 was allowed and predicting no change gives 1.28. The values were 1.0 eV off, and the worst, one each of TiO₂ and ZnO, 2.5 eV. Three changes of channel on silica were 0.95 eV off, against 0.57. Six conduction edges by internal photoemission were from 0.4 eV too low to 1.4 eV too high. These figures are from before hydrogen was tethered to the anions in the melt. The channel's gap, which the barrier for electrons subtracts, is unchecked, as are the density, the permittivity and the bonds.", "properties": {}}, "caveats": ["The barriers rest on the dipoles of the film's faces, which the potential and the assumed amount of hydrogen set, and the standard errors leave that out. The potential feels no long-range field, and nothing keeps a film unpolarised. So a stack's barriers are for the film's middle, between faces whose own can differ by 2 eV. An insulator that is grown on a sheet may meet it quite differently, and its screening of the sheet's gap isn't included.", "A stack has a gap if r²SCAN gives it over 0.3 eV at its one k-point. The others are averaged in, and the mean is unsound if they are the majority.", "By our own rule, a cell is partly crystallised if its cations' strongest Bragg peak is over half a perfect crystal's. Glassy ones have 0.15 to 0.4 of it, and some lie between.", "The hybrid's gaps of these glasses can miss those of real films by about 2 eV either way. Silica's is 9.9 eV against a measured 8.9 (Afanas'ev and Stesmans, 2000).", "The quick quench leaves defects in some films, such as molecules of water, or silicon with under four anions."], "this_stack": {"electron_barrier_ev": 1.545, "hole_barrier_ev": 1.945, "r2scan_gap_at_one_k_point_ev": 2.114}, "mean_of_all_stacks": {"electron_barrier_ev": 1.237, "hole_barrier_ev": 2.247, "percent_with_a_gap": 100.0}, "partly_crystallised": false, "strongest_bragg_peak_of_the_cations": 0.234, "closest_pair_across_without_hydrogen": {"atoms": "S–O", "angstrom": 3.09}, "hydrogens_on_no_anion": 0, "oxygens_with_two_or_more_hydrogens": 1, "quench_ps": 14.1, "structure_from_learned_potential": {"lattice_angstrom": [[11.0, 0.0, 0.0], [-5.5, 9.526, 0.0], [0.0, 0.0, 26.014]], "sites_fractional": [["Mo", 0.1558, 0.6448, 0.0522], ["S", 0.8249, 0.3113, 0.9941], ["S", 0.8213, 0.31, 0.1127], ["Mo", 0.3209, 0.9769, 0.0512], ["S", 0.9881, 0.643, 0.9926], ["S", 0.9903, 0.6466, 0.1122], ["Mo", 0.1545, 0.1438, 0.0521], ["S", 0.8214, 0.8112, 0.9925], ["S", 0.8229, 0.8118, 0.112], ["Mo", 0.3219, 0.4778, 0.0528], ["S", 0.9886, 0.1459, 0.9928], ["S", 0.989, 0.1437, 0.1126], ["Mo", 0.4882, 0.8111, 0.0514], ["S", 0.1551, 0.4771, 0.9932], ["S", 0.1566, 0.4801, 0.1127], ["Mo", 0.4881, 0.31, 0.0527], ["S", 0.1544, 0.9776, 0.9913], ["S", 0.1547, 0.9768, 0.1111], ["Mo", 0.6559, 0.6459, 0.0529], ["S", 0.3228, 0.3115, 0.9929], ["S", 0.3211, 0.3101, 0.1124], ["Mo", 0.8222, 0.978, 0.0523], ["S", 0.4888, 0.6432, 0.9928], ["S", 0.4889, 0.6462, 0.1121], ["Mo", 0.6549, 0.1436, 0.0524], ["S", 0.3212, 0.8107, 0.9914], ["S", 0.3223, 0.8123, 0.1113], ["Mo", 0.8233, 0.478, 0.0532], ["S", 0.489, 0.1446, 0.9926], ["S", 0.4862, 0.1417, 0.1113], ["Mo", 0.9883, 0.8109, 0.0517], ["S", 0.6561, 0.4794, 0.9943], ["S", 0.6552, 0.478, 0.1125], ["Mo", 0.9901, 0.3113, 0.0536], ["S", 0.6564, 0.9792, 0.992], ["S", 0.6537, 0.9761, 0.1115], ["O", 0.9462, 0.2694, 0.5024], ["Ta", 0.0453, 0.177, 0.8221], ["Ta", 0.5403, 0.2761, 0.4459], ["O", 0.2551, 0.0312, 0.5941], ["La", 0.2083, 0.9315, 0.8275], ["Ta", 0.9419, 0.8831, 0.503], ["Ta", 0.5694, 0.2445, 0.8412], ["O", 0.3057, 0.8662, 0.2499], ["Ta", 0.9167, 0.0874, 0.6887], ["O", 0.8941, 0.0707, 0.7572], ["O", 0.0005, 0.7564, 0.2651], ["O", 0.644, 0.1442, 0.817], ["O", 0.5442, 0.826, 0.8827], ["O", 0.2869, 0.4231, 0.6478], ["O", 0.9978, 0.06, 0.5452], ["Ta", 0.1691, 0.7613, 0.295], ["O", 0.1802, 0.4189, 0.5582], ["O", 0.1982, 0.669, 0.5754], ["O", 0.8947, 0.6265, 0.7295], ["Ta", 0.6953, 0.78, 0.6044], ["O", 0.808, 0.9052, 0.656], ["Ta", 0.9081, 0.5829, 0.4591], ["Ta", 0.0467, 0.9491, 0.2653], ["O", 0.5216, 0.1889, 0.2244], ["O", 0.658, 0.4536, 0.822], ["O", 0.7261, 0.0745, 0.2218], ["O", 0.6153, 0.2094, 0.3967], ["O", 0.6778, 0.3183, 0.9023], ["O", 0.1072, 0.3442, 0.7779], ["Ta", 0.3353, 0.8128, 0.7282], ["O", 0.4697, 0.228, 0.7723], ["O", 0.1309, 0.2603, 0.4485], ["O", 0.3775, 0.2153, 0.3154], ["O", 0.077, 0.0486, 0.6804], ["O", 0.5922, 0.892, 0.6025], ["O", 0.0426, 0.9886, 0.449], ["Ta", 0.99, 0.3657, 0.2991], ["O", 0.5035, 0.9205, 0.4055], ["O", 0.0723, 0.3511, 0.3597], ["O", 0.0144, 0.2519, 0.2542], ["O", 0.076, 0.798, 0.643], ["Ta", 0.2006, 0.9835, 0.6662], ["O", 0.2561, 0.7621, 0.3579], ["O", 0.9465, 0.6925, 0.8309], ["O", 0.7737, 0.6566, 0.622], ["Ta", 0.4249, 0.1945, 0.5793], ["O", 0.1734, 0.2688, 0.8771], ["O", 0.4802, 0.1883, 0.5124], ["O", 0.8644, 0.4075, 0.2355], ["O", 0.7364, 0.7596, 0.7975], ["Ta", 0.6398, 0.0626, 0.3662], ["O", 0.5323, 0.898, 0.7176], ["O", 0.1573, 0.5095, 0.4611], ["O", 0.4208, 0.5862, 0.5258], ["Ta", 0.2048, 0.4205, 0.7148], ["O", 0.9193, 0.518, 0.6313], ["Ta", 0.377, 0.4567, 0.5851], ["O", 0.2891, 0.2686, 0.5478], ["O", 0.3646, 0.9207, 0.6615], ["Ta", 0.382, 0.0853, 0.2759], ["O", 0.1848, 0.9456, 0.3209], ["O", 0.3449, 0.7917, 0.4868], ["O", 0.8469, 0.7157, 0.461], ["O", 0.7128, 0.9592, 0.3234], ["O", 0.652, 0.3468, 0.6814], ["O", 0.3686, 0.1867, 0.6703], ["O", 0.2204, 0.9102, 0.7344], ["O", 0.3484, 0.8316, 0.7978], ["O", 0.3246, 0.0269, 0.4255], ["O", 0.3506, 0.3897, 0.7381], ["Ta", 0.0349, 0.6716, 0.5862], ["O", 0.3924, 0.1194, 0.867], ["La", 0.2003, 0.1378, 0.3846], ["Ta", 0.7846, 0.5367, 0.6715], ["O", 0.9381, 0.5505, 0.5264], ["Ta", 0.2977, 0.8499, 0.4239], ["Ta", 0.8422, 0.0593, 0.2721], ["O", 0.2472, 0.6133, 0.7164], ["O", 0.0955, 0.7309, 0.4397], ["Ta", 0.5714, 0.0057, 0.6476], ["Ta", 0.9794, 0.3156, 0.4298], ["O", 0.808, 0.222, 0.3131], ["O", 0.5081, 0.3889, 0.5985], ["O", 0.9154, 0.4446, 0.4147], ["O", 0.8819, 0.0956, 0.8573], ["O", 0.0401, 0.2836, 0.6797], ["La", 0.6632, 0.9363, 0.8165], ["O", 0.5088, 0.0484, 0.3142], ["Ta", 0.7703, 0.6195, 0.7865], ["O", 0.5189, 0.6294, 0.6186], ["O", 0.0061, 0.0504, 0.3156], ["O", 0.7005, 0.4442, 0.4603], ["Ta", 0.2649, 0.6088, 0.5147], ["O", 0.2107, 0.0579, 0.2303], ["O", 0.7583, 0.1147, 0.6706], ["O", 0.8869, 0.943, 0.2306], ["O", 0.0365, 0.8163, 0.543], ["O", 0.1045, 0.0514, 0.806], ["O", 0.8217, 0.1501, 0.4089], ["O", 0.0917, 0.5635, 0.2842], ["Ta", 0.1002, 0.2413, 0.5199], ["O", 0.6355, 0.5375, 0.7237], ["Ta", 0.4831, 0.3319, 0.717], ["O", 0.7572, 0.8193, 0.5372], ["O", 0.5505, 0.1371, 0.6068], ["O", 0.4126, 0.3161, 0.421], ["H", 0.6515, 0.0964, 0.2263], ["H", 0.9157, 0.5024, 0.2225], ["H", 0.8333, 0.3454, 0.2059], ["H", 0.5677, 0.289, 0.2206], ["H", 0.262, 0.2737, 0.8831], ["H", 0.9576, 0.6153, 0.8425], ["H", 0.4785, 0.7656, 0.908], ["H", 0.6984, 0.4051, 0.9186]]}, "structure_after_r2scan": {"lattice_angstrom": [[11.0, 0.0, 0.0], [-5.5, 9.526, 0.0], [0.0, 0.0, 26.014]], "sites_fractional": [["Mo", 0.173, 0.6092, 0.0541], ["S", 0.8403, 0.2759, 0.9942], ["S", 0.8391, 0.2757, 0.114], ["Mo", 0.3391, 0.9424, 0.0535], ["S", 0.0058, 0.609, 0.994], ["S", 0.0066, 0.6099, 0.1142], ["Mo", 0.1726, 0.1096, 0.0539], ["S", 0.8389, 0.7768, 0.994], ["S", 0.8398, 0.7771, 0.1143], ["Mo", 0.3396, 0.4427, 0.0542], ["S", 0.006, 0.11, 0.994], ["S", 0.0068, 0.1098, 0.1143], ["Mo", 0.5064, 0.7767, 0.0535], ["S", 0.173, 0.4426, 0.9941], ["S", 0.1734, 0.4432, 0.1144], ["Mo", 0.5054, 0.2749, 0.0542], ["S", 0.1719, 0.9426, 0.9934], ["S", 0.1725, 0.9424, 0.1137], ["Mo", 0.6729, 0.6108, 0.0544], ["S", 0.3397, 0.2761, 0.9939], ["S", 0.3392, 0.2755, 0.1143], ["Mo", 0.8397, 0.9435, 0.0542], ["S", 0.5062, 0.6093, 0.994], ["S", 0.5059, 0.6106, 0.1141], ["Mo", 0.6726, 0.1089, 0.0539], ["S", 0.3387, 0.7755, 0.9936], ["S", 0.3398, 0.7766, 0.1137], ["Mo", 0.8398, 0.4425, 0.0542], ["S", 0.5063, 0.1093, 0.9937], ["S", 0.505, 0.1071, 0.1137], ["Mo", 0.0055, 0.7761, 0.0539], ["S", 0.6727, 0.4441, 0.9953], ["S", 0.6723, 0.4427, 0.1143], ["Mo", 0.0067, 0.2763, 0.0543], ["S", 0.6739, 0.9439, 0.9937], ["S", 0.6721, 0.9419, 0.1138], ["O", 0.9468, 0.2769, 0.4968], ["Ta", 0.0276, 0.1717, 0.8225], ["Ta", 0.5484, 0.3177, 0.451], ["O", 0.242, 0.0262, 0.5936], ["La", 0.1993, 0.9275, 0.8291], ["Ta", 0.9393, 0.9042, 0.5113], ["Ta", 0.5681, 0.2441, 0.8354], ["O", 0.3155, 0.9059, 0.2496], ["Ta", 0.9033, 0.0765, 0.6874], ["O", 0.8852, 0.0656, 0.756], ["O", 0.0045, 0.7851, 0.2664], ["O", 0.6321, 0.1428, 0.8037], ["O", 0.5377, 0.8204, 0.8822], ["O", 0.2492, 0.4594, 0.6391], ["O", 0.9671, 0.073, 0.5527], ["Ta", 0.1762, 0.793, 0.2927], ["O", 0.1791, 0.4215, 0.5448], ["O", 0.1842, 0.6701, 0.5689], ["O", 0.8952, 0.6271, 0.7321], ["Ta", 0.6807, 0.7651, 0.6073], ["O", 0.791, 0.8851, 0.6598], ["Ta", 0.9112, 0.6187, 0.4591], ["Ta", 0.0447, 0.9755, 0.2666], ["O", 0.5065, 0.2325, 0.2209], ["O", 0.6659, 0.4598, 0.8252], ["O", 0.7273, 0.0986, 0.2194], ["O", 0.6118, 0.2407, 0.4016], ["O", 0.6796, 0.2912, 0.8967], ["O", 0.1021, 0.3362, 0.7759], ["Ta", 0.3224, 0.8078, 0.7291], ["O", 0.4737, 0.2621, 0.7698], ["O", 0.126, 0.286, 0.4384], ["O", 0.3715, 0.2494, 0.3158], ["O", 0.0662, 0.0415, 0.6794], ["O", 0.5773, 0.8748, 0.6024], ["O", 0.0806, 0.0593, 0.4729], ["Ta", 0.9906, 0.3996, 0.2931], ["O", 0.5077, 0.9535, 0.4016], ["O", 0.0679, 0.3929, 0.3555], ["O", 0.0163, 0.2759, 0.2535], ["O", 0.0647, 0.7889, 0.6433], ["Ta", 0.1887, 0.9741, 0.6669], ["O", 0.2498, 0.787, 0.3581], ["O", 0.9415, 0.7047, 0.8338], ["O", 0.7749, 0.6465, 0.6205], ["Ta", 0.4113, 0.1918, 0.5843], ["O", 0.1462, 0.2744, 0.879], ["O", 0.4956, 0.234, 0.5181], ["O", 0.8668, 0.429, 0.2291], ["O", 0.7219, 0.7559, 0.7959], ["Ta", 0.6429, 0.1029, 0.3644], ["O", 0.5187, 0.8866, 0.7158], ["O", 0.1612, 0.535, 0.4567], ["O", 0.4255, 0.6045, 0.5329], ["Ta", 0.1861, 0.4181, 0.7118], ["O", 0.9232, 0.5118, 0.633], ["Ta", 0.354, 0.4564, 0.5855], ["O", 0.2768, 0.2679, 0.5504], ["O", 0.3484, 0.906, 0.661], ["Ta", 0.3809, 0.1241, 0.2747], ["O", 0.1898, 0.9773, 0.3204], ["O", 0.3627, 0.808, 0.4847], ["O", 0.8769, 0.7766, 0.4546], ["O", 0.7106, 0.9942, 0.3224], ["O", 0.6523, 0.346, 0.6772], ["O", 0.3641, 0.1593, 0.6735], ["O", 0.2054, 0.902, 0.7353], ["O", 0.3493, 0.8397, 0.7983], ["O", 0.3196, 0.0419, 0.4285], ["O", 0.3393, 0.3901, 0.7205], ["Ta", 0.0178, 0.6631, 0.5861], ["O", 0.3913, 0.1201, 0.8612], ["La", 0.2059, 0.1588, 0.3864], ["Ta", 0.7895, 0.5363, 0.6731], ["O", 0.9147, 0.5575, 0.5256], ["Ta", 0.3052, 0.8712, 0.4247], ["Ta", 0.8433, 0.0887, 0.2717], ["O", 0.2253, 0.6088, 0.7211], ["O", 0.1063, 0.7536, 0.4469], ["Ta", 0.5563, 0.9916, 0.6462], ["Ta", 0.9857, 0.3483, 0.427], ["O", 0.8087, 0.2587, 0.3096], ["O", 0.463, 0.3693, 0.6167], ["O", 0.9152, 0.4797, 0.4172], ["O", 0.8606, 0.0909, 0.8551], ["O", 0.0247, 0.2727, 0.6786], ["La", 0.6448, 0.9301, 0.8137], ["O", 0.5164, 0.0978, 0.3118], ["Ta", 0.7675, 0.6226, 0.7873], ["O", 0.5141, 0.6118, 0.6255], ["O", 0.0041, 0.0757, 0.3175], ["O", 0.7001, 0.4971, 0.4582], ["Ta", 0.2689, 0.6239, 0.512], ["O", 0.2047, 0.0863, 0.2301], ["O", 0.7433, 0.1002, 0.6689], ["O", 0.8838, 0.9664, 0.2324], ["O", 0.0196, 0.8217, 0.5479], ["O", 0.0925, 0.0493, 0.8106], ["O", 0.8222, 0.1865, 0.4042], ["O", 0.1024, 0.5978, 0.2775], ["Ta", 0.0905, 0.2306, 0.512], ["O", 0.6366, 0.5363, 0.7228], ["Ta", 0.481, 0.3375, 0.7078], ["O", 0.7497, 0.8096, 0.5403], ["O", 0.5334, 0.1223, 0.6049], ["O", 0.4077, 0.3382, 0.4266], ["H", 0.6387, 0.0952, 0.2247], ["H", 0.9236, 0.5023, 0.2047], ["H", 0.8047, 0.3441, 0.2099], ["H", 0.5453, 0.3279, 0.2096], ["H", 0.2459, 0.3124, 0.8817], ["H", 0.9336, 0.635, 0.8582], ["H", 0.4788, 0.7514, 0.9069], ["H", 0.7013, 0.3703, 0.9185]]}, "definitions": "The barrier for holes is the channel's valence edge less the insulator's, and that for electrons is the insulator's conduction edge less the channel's. By our own rule, the glass's valence edge passes over one filled level for every 20 anions, which in oxides usually puts it 0.2 to 0.7 eV under the highest, and with nitrogen can put it further. Its conduction edge passes over up to as many empty levels that are spread over fewer than ten atoms.", "run_times": ["r²SCAN and HSE06 on the channel in our DFT code, 2 runs (3 to 12 atoms): 8 to 30 s each on 16 vCPUs (AMD EPYC, Intel Xeon).", "melt, quench and vibrations of the glass with PET-MAD, 6 runs (102 atoms): 1,970 to 2,643 s each on 4 vCPUs (AMD EPYC).", "r²SCAN relaxation of the glass in our DFT code, 6 runs (102 atoms): 142 to 890 s each on 16 vCPUs (AMD EPYC, Intel Xeon).", "levels of the glass in our DFT code, once with HSE06 and twice with dielectric-dependent PBE0, 6 runs (102 atoms): 246 to 553 s each on 16 vCPUs (AMD EPYC).", "melt and quench of the film with PET-MAD, 16 runs (114 atoms): 677 to 2,527 s each on 4 vCPUs (AMD EPYC, Intel Xeon).", "relaxation of the sheet on the film with PET-MAD and D3, 16 runs (150 atoms): 354 to 750 s each on 4 vCPUs (AMD EPYC).", "r²SCAN+rVV10 relaxation of the stack in our DFT code, 16 runs (150 atoms): 63 to 152 s each on 16 vCPUs (AMD EPYC, Intel Xeon)."]}